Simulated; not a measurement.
{"property": "core-level binding energies and their shifts (XPS)", "surface": "Ru(0001), with a quarter layer of O in hcp hollows (2×2)", "species": "GeH4 (germane), after a reaction on the surface. It is split into GeH3 (bonded to the surface's Ru) and H (bonded to the surface's Ru). Within the adsorbate 1 Ge–H bond opened.", "structure_from": "r²SCAN+rVV10 in our DFT code relaxed it, after a search with a learned potential. That search was for the whole adsorbate and met this product on the way, so other products may lie lower, and the barrier to it wasn't calculated. In that functional it lies at -2.05 eV from the clean slab and the free adsorbate.", "series": ["Core levels of the products of the adsorption of the hydrides of Ge, As, Se and Br on Ru(0001), with a quarter layer of O in hcp hollows (2×2), changing the element", "Core levels of the products of the adsorption of the compounds MH4 on Ru(0001), with a quarter layer of O in hcp hollows (2×2), changing the central atom M", "Core levels of the products of the adsorption of GeH4 on metals with adsorbed O, changing the metal, with its usual cover of O", "Core levels of the products of the adsorption of GeH4 on the metals, nitrides and oxides that meet in selective deposition, changing the surface", "Core levels of the products of the adsorption of GeH4 on Ru(0001), changing how the surface is ended"], "slab": "The slab was cut from the bulk crystal, with 4 atomic layers. The lowest 2 are held at the bulk's places. Here its cell has 64 Ru, 4 O, Ge and 4 H in all, on 1.01 nm², which makes 0.99 of the added species per nm².", "definition": "A binding energy is the energy that takes one electron out of that atom's core shell, with the other electrons relaxed and the nuclei held, as in the main line of an X-ray photoelectron spectrum (XPS). It counts from the Fermi level. For a shift from a gas, the clean face's work function is added. A shift is this line less the other, so that a positive one is a higher binding energy. Its initial-state part is the change in the depth of the shell's Kohn–Sham level without a hole, and its final-state part is the rest, which is negative where the hole is better screened. Satellites, multiplets and vibrations are left out.", "method": "Plane-wave PAW DFT in VASP 6.6.1, in r²SCAN, RPBE and PBEsol, all on that one structure, with a cutoff of 450 eV, real-space projectors, Gaussian smearing of 0.15 eV, a shifted 3×3 mesh, and the Coulomb kernel cut off across the vacuum. The PAW files are Ru, O, Ge_d and H. Each energy is the difference of two self-consistent total energies, with and without the hole (ΔSCF). The hole is spherical and has no spin, and the rest of the core is frozen. The runs have no spin. The electron goes to the Fermi level. Our own classical correction, for a charge and its mirror image with the calculated dipole, takes out the repulsion of the hole's periodic images. Ge's 3d shell is in the valence, so a hole in its 3p shell stands in for one in 3d. Charges are Bader's, from critic2, and count the hole's own. They're only a rough guide to a shift, since a hole makes its atom's basin swell, and the border between two atoms of one element moves easily. So a species' gain of Bader electrons overstates what the hole draws from the slab, most of all where its atom is bonded to the surface. A bond here is a distance within about 0.4 Å of the sum of two covalent radii.", "scale": "The calculation gives only differences, so each functional is made to match one measured line of each element, which no shift depends on: Ge 3d5/2 at 36.85 eV in GeH4 gas (our estimate from the unresolved doublet's 36.9 eV in Perry and Jolly, 1973, on a later calibration); Ru 3d5/2 at 280 eV from the Fermi level in ruthenium (as given by the X-Ray Data Booklet).", "known_errors": "Our lab check was on faces of metals, clean and with atoms or small molecules. r²SCAN missed 19 measured shifts of the substrate's own top atoms by 0.07 eV on average, or 20% of their mean size (RPBE by 0.06 eV and PBEsol by 0.06 eV), and by 0.1 at most, and had the right sign in 15 of the 15 of 0.2 eV or more. It missed 34 binding energies by 0.20 eV on average, or 0.05% (RPBE by 0.26 eV and PBEsol by 0.27 eV), and by 0.7 at most. In a change of those from one species or surface to another it missed by 0.29 eV, or 23% of the changes' mean size. That met our own marks. It had no case like this one, with such a species on this sort of substrate, so these values' errors may be larger. On the molecules by which we chose the PAW files, r²SCAN's shifts differed on average from those of all-electron PySCF, whose whole core relaxes, by 0.04 eV for Ge (1%; 5 molecules; 0.10 eV in the final-state part alone) and 0.34 eV for Ru (5%; 3 molecules; 0.07 eV in the final-state part alone). In tests on Al, Cu or Ru, a line moved by 0.02 eV on average and 0.07 at most with the holes twice as far apart, at the same coverage (6 holes, in PBEsol); by 0.01 eV on average and 0.02 at most with a finer k-mesh (6 holes, in PBEsol); by 0.04 eV on average and 0.14 at most with a cutoff of 600 eV and exact projectors (6 holes, in r²SCAN). At the top of a tall species the holes' distance moved one by 0.11 eV. No thicker slab of a metal was tested. No shift of a surface species from a free molecule was checked against measurements, and such a one also has the error of the face's vacuum level. The lines are for this coverage, and include the field of the species in the other cells. In three PBEsol tests outside metals, a quarter of the coverage moved a line by 0.14 to 0.37 eV, or 14 to 27% of the species' change to the vacuum level. A line also depends on its structure: bonds 0.02 Å shorter moved one molecule's Hf 4f by 0.22 eV.", "not_calculated": "The lines of 1 further sort of atom in or beside the species.", "substrate": {"about": "Its own lines are of a hole in a supercell of 96 atoms of the bulk crystal, at the slab's calculated lattice. The scales' crystals have lattices of their own, so even a pure metal's line can differ a little from the one that sets its scale.", "binding_energy_eV": {"Ru 3d5/2": {"r²SCAN": 279.99, "RPBE": 280.0, "PBEsol": 279.99}}, "clean_face's_work_function_eV": {"r²SCAN": 5.21, "RPBE": 5.02, "PBEsol": 5.3}, "work_function_with_the_species_in_r²SCAN_eV": 5.02}, "lines": [{"line": "Ge 3d5/2", "atom": "Ge1", "which_is": "Ge in GeH3, bonded to 3 H, and to 3 Ru of the surface", "atoms_like_it_with_itself": 1, "bond_lengths_ang": {"H": [1.53, 1.53, 1.8], "surface Ru": [2.5, 2.53, 2.89]}, "height_over_the_clean_face's_outermost_heavy_atom_ang": 1.0, "binding_energy_eV": {"r²SCAN": 29.2, "RPBE": 29.32, "PBEsol": 29.26}, "shifts": [{"from": "free GeH4's Ge bonded to 4 H", "eV": {"r²SCAN": -2.44, "RPBE": -2.51, "PBEsol": -2.29}, "initial-state_part_in_r²SCAN_eV": 0.99, "final-state_part_in_r²SCAN_eV": -3.43}], "in_r²SCAN": {"bader_charge_without_and_with_the_hole_e": [0.93, 0.74], "species'_gain_of_bader_electrons_with_the_hole": 0.91, "correction_for_the_hole's_images_already_included_eV": -0.01}}, {"line": "Ru 3d5/2", "atom": "Ru2", "which_is": "surface Ru bonded to H and 9 Ru, and to Ge of the species", "atoms_like_it_with_itself": 1, "bond_lengths_ang": {"H": [1.71], "Ru": "2.60 to 2.75", "species Ge": [2.53]}, "height_over_the_clean_face's_outermost_heavy_atom_ang": -1.2, "binding_energy_eV": {"r²SCAN": 279.67, "RPBE": 279.69, "PBEsol": 279.68}, "shifts": [{"from": "the substrate's own line", "eV": {"r²SCAN": -0.33, "RPBE": -0.3, "PBEsol": -0.31}, "initial-state_part_in_r²SCAN_eV": -0.38, "final-state_part_in_r²SCAN_eV": 0.05}], "in_r²SCAN": {"bader_charge_without_and_with_the_hole_e": [-0.04, -0.33], "correction_for_the_hole's_images_already_included_eV": 0.0}}, {"line": "Ru 3d5/2", "atom": "Ru3", "which_is": "surface Ru bonded to H, O and 9 Ru", "atoms_like_it_with_itself": 1, "bond_lengths_ang": {"H": [2.0], "O": [2.01], "Ru": "2.56 to 2.84"}, "height_over_the_clean_face's_outermost_heavy_atom_ang": -1.1, "binding_energy_eV": {"r²SCAN": 280.05, "RPBE": 280.04, "PBEsol": 280.03}, "shifts": [{"from": "the substrate's own line", "eV": {"r²SCAN": 0.06, "RPBE": 0.04, "PBEsol": 0.04}, "initial-state_part_in_r²SCAN_eV": 0.14, "final-state_part_in_r²SCAN_eV": -0.08}], "in_r²SCAN": {"bader_charge_without_and_with_the_hole_e": [0.28, -0.04], "correction_for_the_hole's_images_already_included_eV": 0.0}}, {"line": "Ru 3d5/2", "atom": "Ru4", "which_is": "surface Ru bonded to H, O and 9 Ru, and to Ge of the species", "atoms_like_it_with_itself": 1, "bond_lengths_ang": {"H": [1.77], "O": [2.06], "Ru": "2.61 to 2.85", "species Ge": [2.5]}, "height_over_the_clean_face's_outermost_heavy_atom_ang": -1.0, "binding_energy_eV": {"r²SCAN": 280.01, "RPBE": 280.0, "PBEsol": 279.98}, "shifts": [{"from": "the substrate's own line", "eV": {"r²SCAN": 0.02, "RPBE": 0.0, "PBEsol": -0.01}, "initial-state_part_in_r²SCAN_eV": 0.02, "final-state_part_in_r²SCAN_eV": 0.0}], "in_r²SCAN": {"bader_charge_without_and_with_the_hole_e": [0.17, -0.14], "correction_for_the_hole's_images_already_included_eV": 0.0}}, {"line": "Ru 3d5/2", "atom": "Ru5", "which_is": "surface Ru bonded to O and 9 Ru, and to Ge of the species", "atoms_like_it_with_itself": 1, "bond_lengths_ang": {"O": [2.02], "Ru": "2.56 to 2.86", "species Ge": [2.89]}, "height_over_the_clean_face's_outermost_heavy_atom_ang": -1.1, "binding_energy_eV": {"r²SCAN": 280.01, "RPBE": 280.0, "PBEsol": 280.01}, "shifts": [{"from": "the substrate's own line", "eV": {"r²SCAN": 0.02, "RPBE": 0.01, "PBEsol": 0.02}, "initial-state_part_in_r²SCAN_eV": 0.11, "final-state_part_in_r²SCAN_eV": -0.09}], "in_r²SCAN": {"bader_charge_without_and_with_the_hole_e": [0.23, -0.09], "correction_for_the_hole's_images_already_included_eV": 0.0}}], "agreement_of_the_functionals": {"shifts_whose_sign_they_agree_on": 2, "shifts_whose_sign_they_disagree_on": 0, "other_shifts_within_0.1_eV_of_zero_in_one_or_more": 3, "their_mean_span": "0.06 eV, or 11% of the shifts' mean size"}, "clean_face's_top_atoms'_binding_energies_in_r²SCAN_eV": ["Ru bonded to O and 9 Ru, 1.1 Å deep: 280.10", "Ru bonded to 9 Ru, 1.2 Å deep: 279.49", "Ru bonded to 12 Ru, 3.2 Å deep: 280.20"], "structure": {"about": "In Å, with z along the outward normal. The atoms with lines are numbered, and the rest of the species and the slab's nearest atoms follow.", "cell_ang": [[10.788, 0.0, 0.0], [-5.394, 9.343, 0.0], [0.0, 0.0, 20.0]], "atoms": ["Ge1 0.00 0.00 0.00", "Ru2 0.98 -0.86 -2.17", "Ru3 -3.03 1.44 -2.14", "Ru4 -0.42 1.47 -1.98", "Ru5 -1.77 -0.78 -2.15", "H 0.91 0.74 0.98", "H -1.00 -0.84 0.80", "H 1.14 -1.29 -0.52", "H -1.63 2.37 -1.04", "O -4.46 2.28 -1.01", "O -1.75 -2.46 -1.03", "O 1.13 2.40 -0.98", "Ru -3.05 -0.04 -4.25", "Ru 0.97 -2.43 -4.25", "Ru -0.40 -0.02 -4.25", "Ru 2.34 -0.04 -4.24", "Ru -1.72 2.26 -4.25", "Ru -4.42 -0.83 -2.26", "Ru -1.72 -2.39 -4.29", "Ru -4.42 2.27 -4.29", "Ru 2.25 -3.23 -2.15", "Ru 3.67 -0.75 -2.15", "Ru -0.30 -3.24 -2.15", "Ru -1.72 3.84 -2.23", "Ru 2.42 1.47 -2.16", "Ru -3.17 -3.22 -2.17", "Ru 0.97 2.27 -4.30", "Ru -5.85 1.45 -2.15", "O 3.69 -2.41 -1.02", "Ru -4.42 3.92 -2.15", "Ru 0.98 3.94 -2.17"]}, "run_times": ["the ground state of a slab in VASP, in PBEsol and then RPBE and then r²SCAN (73 atoms): 1,307 s on 16 vCPUs (AMD EPYC).", "a core hole of a slab in VASP, in PBEsol and then RPBE and then r²SCAN, 5 runs (73 atoms): 1,078 to 1,953 s each on 16 vCPUs (AMD EPYC)."]}